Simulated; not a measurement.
{"formula": "CaFeGe2O6", "space_group": "C2/c", "property": "vacancy", "of": {"defect": "Fe vacancy", "charge": 0}, "method": {"name": "r²SCAN+U (U = 2.5 eV on Fe) supercell, relaxed in a fixed cell", "program": "dft", "known_error": ""}, "notes": ["Only the neutral defect was calculated, though in a crystal with a gap a charged one may cost less.", "The remaining notes are on the crystal's structure and ground state.", "In our tests on oxides, the gap in r²SCAN with a U missed measured ones by 0.5 eV on average, and was about as often too wide as too narrow.", "r²SCAN+U can choose the wrong magnetic order, or give one to a crystal that really has none."], "values": {"formation_energy_with_its_atom_put_in_its_element_eV": null, "element_as": null, "change_of_net_moment_muB": null}, "structure": {"cell": {"a": 10.187, "b": 9.056, "c": 5.434, "beta": 103.83}, "sites": [["Ca", "4e", 0, 0.1948, 0.25], ["Fe", "4e", 0, 0.588, 0.25], ["Ge", "8f", 0.2139, 0.0985, 0.7714], ["O", "8f", 0.1117, 0.4053, 0.142], ["O", "8f", 0.1323, 0.258, 0.652], ["O", "8f", 0.1427, 0.0332, 0.0233]], "relaxed_in": "r²SCAN+U (U = 2.5 eV on Fe)", "starting_structure": "a calculated one from the Materials Project"}, "ground_state": {"method": "r²SCAN+U", "program": "dft", "energy_above_hull_meV_per_atom": 6, "magnetic_order": "antiferromagnetic"}, "notes_on_the_results": {"notes": ["Its energy isn't settled. It changes how the orbitals are filled over 5.0 Å away, so the supercell has left the crystal's state. In a supercell of 80 atoms that repeats every 10.3 Å, the calculation gave 2.44 eV for the vacancy, against Fe's fitted energy. The cell's net moment changed by 2.00 μB. A lone vacancy's energy in this crystal may be very different, so nothing here counts as a value. A learned potential (PET-OMat) gave DFT its first guess. Four further starting structures for DFT had a new bond between two of the vacancy's anions, or one anion moved into the empty site. Those gave no clearly lower form."]}, "run_times": {"this_property": ["The learned potential PET-OMat, relaxations of a supercell with a vacancy (79 atoms, 1 defect position): 92 s on 16 vCPUs (AMD EPYC).", "r²SCAN+U relaxation in a fixed cell, 16 runs (6 k-points, spin-polarised): from 67 s (80 atoms, 5 steps) to 13 min (79 atoms, 24 steps) on 16 vCPUs, summing to 93 min.", "r²SCAN+U single point, 3 runs (spin-polarised): from 27 s (40 atoms, 12 k-points) to 2.4 min (79 atoms, 3×3×3 k-mesh) on 16 vCPUs (Intel Xeon), summing to 3.3 min.", "Together these used 26 vCPU-hours.", "Its runs, timed or not, include those on the perfect crystal, but not any shared ones behind its element's energy."]}}